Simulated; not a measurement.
{"formula": "Y3Si5ON9", "space_group": "Pbcm", "property": "surface energy and band edges", "of": {"face": "(0 0 1)", "terminations": ["2 N, with Si at 0.18 Å beneath it as cut", "YSi2ON2, with 2 N at 1.38 Å beneath it as cut"]}, "method": {"name": "r²SCAN on a slab", "program": "dft"}, "notes": ["The cut breaks 10.0 Y–N (2.33 to 2.90 Å), 7.5 Si–N (1.72 to 1.77 Å) and 2.5 Y–O (2.54 Å) bonds per nm², for the two new faces together.", "The slab's two sides differ, so its energy and stress are their means, and any pair of numbers is in the order of the terminations.", "The slab is bare and stoichiometric. A learned potential (PET-OMat) chose its cut.", "The remaining notes are on the crystal's structure and ground state.", "The gap in r²SCAN is typically 20 to 30% too narrow, by our tests."], "caution": "Some of these results are doubtful; see the notes after them.", "values": {"mean_surface_energy_J_per_m2": null, "ionisation_energy_eV": null, "electron_affinity_eV": null}, "structure": {"cell": {"a": 4.974, "b": 16.15, "c": 10.664}, "sites": [["Y", "4d", 0.2961, 0.204, 0.25], ["Y", "8e", 0.3375, 0.0999, 0.5713], ["Si", "4c", 0.8176, 0.25, 0], ["Si", "4d", 0.2511, 0.83, 0.25], ["Si", "4d", 0.3901, 0.027, 0.25], ["Si", "8e", 0.1042, 0.5762, 0.1037], ["O", "4d", 0.0818, 0.3329, 0.25], ["N", "4a", 0, 0, 0], ["N", "4d", 0.0588, 0.0629, 0.25], ["N", "4d", 0.404, 0.9242, 0.25], ["N", "8e", 0.0231, 0.1706, 0.056], ["N", "8e", 0.3895, 0.7176, 0.621], ["N", "8e", 0.4471, 0.5676, 0.1203]], "relaxed_in": "r²SCAN", "starting_structure": "a measured one from the Crystallography Open Database", "slab": {"atoms": 144, "thickness_A": 21.3, "surface_cell": {"a": 4.97, "b": 16.15, "gamma": 90.0}}}, "ground_state": {"method": "r²SCAN", "program": "dft", "energy_above_hull_meV_per_atom": 0, "magnetic_order": "none"}, "notes_on_the_results": {"notes": ["As cut, the slab has an electric field inside, from a polar cut or from charge that passes between its sides, and it wasn't relaxed. Another termination of this face needn't have one. Such a field tilts a slab's levels, and makes its energy depend on its thickness. So its figures are unreliable, and none is given as a value."], "on_the_method": {"known_error": "None applies, since it gives no value."}}, "run_times": {"this_property": ["The learned potential PET-OMat, first guess at the structure, which DFT may not use (72 atoms): 14 s on 4 vCPUs (AMD EPYC).", "The learned potential PET-OMat, screening and relaxations of candidate slabs, 7 runs: from 12 s (at most 128 atoms) to 8.5 min (at most 200 atoms, 1 face) on 16 vCPUs (AMD EPYC), summing to 27 min.", "r²SCAN single point, 20 runs: from 13 s (72 atoms, 20 k-points) to 14 min (216 atoms, 33 k-points, cell with vacuum) on 16 vCPUs (AMD EPYC), summing to 59 min.", "r²SCAN single point (216 atoms, 33 k-points, cell with vacuum): 8.9 min on 32 vCPUs (AMD EPYC).", "r²SCAN relaxation in a fixed cell, 2 runs (8 k-points, cell with vacuum, 6 steps): 37 s (72 atoms) and 84 s (144 atoms) on 16 vCPUs (AMD EPYC).", "r²SCAN single point with band energies, 3 runs: from 12 s (72 atoms, 20 k-points, bands at 1 k-point) to 3.0 min (144 atoms, 10 k-points, bands at 18 k-points, cell with vacuum) on 16 vCPUs (AMD EPYC), summing to 3.5 min.", "HSE06 single point (72 atoms, 8 k-points): 39 s on 32 vCPUs (AMD EPYC).", "HSE06 single point (72 atoms, 6 k-points, cell with vacuum): 2.0 min on 16 vCPUs (AMD EPYC).", "Together these used 30 vCPU-hours.", "These runs were for 6 cuts of its faces together."]}}